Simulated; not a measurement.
{"formula": "LiAu2", "space_group": "Cmcm", "property": "Mössbauer parameters", "of": {"nucleus": "197Au"}, "method": {"name": "r²SCAN", "program": "dft", "known_error": "Those of linear gold(I) were 11 to 38% too small, and those of square-planar gold(III) up to 1.9 mm/s off, most of all where the measured one is near zero."}, "notes": ["Spin–orbit coupling is left out, which can move the gradients at and beside Au. In our tests it moved some heavy elements' by next to nothing, and Bi's in Bi₂Se₃ by over half.", "The line was fitted to shifts from −1.47 to +2.45 mm/s, so one outside that range may be further off."], "structure": {"cell": {"a": 3.881, "b": 12.376, "c": 4.025}, "sites": [["Li", "4c", 0, 0.0901, 0.25], ["Au", "4c", 0, 0.4228, 0.25], ["Au", "4c", 0, 0.746, 0.25]], "relaxed_in": "r²SCAN", "starting_structure": "a calculated one from the Open Quantum Materials Database"}, "values": {"sites": {"Au1": {"isomer_shift_mm_per_s": null, "quadrupole_splitting_mm_per_s": 2.45, "Vzz_1e21_V_per_m2": 22.3, "asymmetry": 0.48, "Vzz_axis": "along a"}, "Au2": {"isomer_shift_mm_per_s": null, "quadrupole_splitting_mm_per_s": 1.37, "Vzz_1e21_V_per_m2": 12.6, "asymmetry": 0.36, "Vzz_axis": "along b"}}}, "ground_state": {"method": "r²SCAN", "program": "dft", "energy_above_hull_meV_per_atom": 1, "magnetic_order": "none"}, "notes_on_the_results": {"notes": ["The parameters are for atoms at rest. Velocities are for the γ ray of 77.3 keV. The splitting has the sign of eQVzz, for the ground level's tabulated quadrupole moment Q of +547 mb (Stone, IAEA, INDC(NDS)-0833, 2021). A site's number counts its element's sites in the structure's order.", "At Au1 the isomer shift comes out as +2.52 mm/s.", "At Au2 the isomer shift comes out as +1.51 mm/s.", "By Löwdin's projections in the DFT code, Au1's d orbitals hold 9.81 electrons, and dxy + dx²−y² − (dxz + dyz)/2 − dz² is −0.03, with z along the axis of Vzz; Au2's d orbitals hold 9.77 electrons, and dxy + dx²−y² − (dxz + dyz)/2 − dz² is −0.03, with z along the axis of Vzz. These counts move charge from anions to cations, so they compare only between sites with like neighbours, and to about 0.03 electron. A positive imbalance makes Vzz more positive, but uneven p orbitals, which aren't counted, often outweigh it.", "The isomer shift is against a source in Pt, from the density at the nucleus by a straight line that is fitted to the measured shifts of 12 sites. It misses those by nearly a fifth of their range, so the shift isn't given as a value."]}, "run_times": {"this_property": ["r²SCAN single point with electric field gradients (6 atoms, 4,200 k-points): 52 s on 4 vCPUs (Intel Xeon).", "r²SCAN single point with electric field gradients on a coarser k-mesh as a check (6 atoms, 1,944 k-points): 41 s on 4 vCPUs (Intel Xeon).", "r²SCAN single point (6 atoms, 900 k-points): 30 s on 4 vCPUs (Intel Xeon).", "Together these used 8.2 vCPU-minutes."]}}